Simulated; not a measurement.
{"formula": "YRhIn4Ga", "space_group": "P4/mmm", "property": "electric field gradients and quadrupole couplings", "method": {"name": "r²SCAN", "program": "dft", "known_error": "In our tests on 74 crystals, 83 quadrupole couplings of various elements lay typically 10% from the measured ones, and within 25% four times in five, though small ones can be far off."}, "notes": ["The gradients are for atoms at rest. Vzz is the tensor's principal value of largest size. A coupling is the size of eQVzz/h, for the isotope's tabulated quadrupole moment Q (Stone, IAEA, INDC(NDS)-0833, 2021).", "Spin–orbit coupling is left out, which can move the gradients at and beside In. In our tests it moved some heavy elements' by next to nothing, and Bi's in Bi₂Se₃ by over half."], "caution": "Some of these results are doubtful; see the notes after them.", "structure": {"cell": {"a": 4.554, "c": 7.4}, "sites": [["Y", "1a", 0, 0, 0], ["Rh", "1b", 0, 0, 0.5], ["In", "4i", 0, 0.5, 0.2975], ["Ga", "1c", 0.5, 0.5, 0]], "relaxed_in": "r²SCAN", "starting_structure": "a calculated one from the Open Quantum Materials Database"}, "values": {"sites": {"Y": {"Vzz_1e21_V_per_m2": -1.0, "asymmetry": 0.0}, "Rh": {"Vzz_1e21_V_per_m2": null}, "In": {"Vzz_1e21_V_per_m2": 19.7, "asymmetry": 0.55, "isotope": "115In", "quadrupole_coupling_size_MHz": 369, "highest_NQR_line_MHz": 59.9}, "Ga": {"Vzz_1e21_V_per_m2": 4.6, "asymmetry": 0.0, "Vzz_axis": "along c", "isotope": "69Ga", "quadrupole_coupling_size_MHz": 19.0, "highest_NQR_line_MHz": 9.52}}}, "ground_state": {"method": "r²SCAN", "program": "dft", "energy_above_hull_meV_per_atom": 45, "magnetic_order": "none"}, "notes_on_the_results": {"notes": ["In 10²¹ V/m², Vzz comes out as +0.6 (asymmetry 0.00) at Rh. That isn't given as a value, since it changes much with the k-points.", "By Löwdin's projections, Ga's p orbital along the axis of Vzz holds 0.63 electrons, and the two across it 0.75 each on average. These counts move charge from anions to cations, so they compare only between sites with like neighbours, and to about 0.03 electron. In our tests an imbalance of under 0.2 electron followed the gradient poorly.", "At Y and In, a coarser mesh of k-points may change the gradient by up to a quarter, or by 0.04 × 10²¹ V/m² where it is small."]}, "run_times": {"this_property": ["r²SCAN single point with electric field gradients (7 atoms, 2,592 k-points): 12 s on 16 vCPUs (AMD EPYC).", "r²SCAN single point with electric field gradients (7 atoms, 1,210 k-points): 22 s on 4 vCPUs (AMD EPYC).", "r²SCAN single point (7 atoms, 576 k-points): 16 s on 4 vCPUs (AMD EPYC).", "Together these used 5.7 vCPU-minutes."]}}